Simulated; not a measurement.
{"formula": "NbW2Mo", "space_group": "Fm-3m", "property": "optical response and colour of a metal", "method": {"name": "r²SCAN", "program": "dft", "known_error": "In our tests on 21 metals, its reflectance near 633 nm missed the measured one by 4 percentage points in the median, but by 19 to 28 in copper, TiN and AuAl₂, and in an earlier test by 38 in VN."}, "notes": ["The spectrum is that of independent particles, without local fields or spin–orbit coupling. The free electrons' damping isn't calculated, but taken as 0.1 eV. The transitions between bands are smeared by 0.1 eV, and their lifetimes, which would smooth peaks and dips, are left out.", "A reflectance is a flat surface's at normal incidence, and the colour is that of its mirror reflection in daylight. They and ε are means over polarisations. The film is free-standing and has that mean ε, and the sunlight is AM1.5G. The sphere is far smaller than the wavelength, and a value for a range is a mean over photon energy.", "The lowest plasmon is taken as the first energy at which ε₁ rises through zero with an ε₂ under 2, or under 5 if that zero is sharp. The strongest peak of energy loss can lie far higher. Over 8 eV ε₁ often grazes zero, so the plasmon can be many eV wide, and another zero could have counted. Its energy hasn't been tested against measurement."], "caution": "The crystal's structure or ground state is in some doubt; see the notes after the results.", "values": {"unscreened_plasma_energy_of_free_electrons_eV": 7.44, "lowest_plasmon_eV": 15.15, "interband_onset_eV": null, "reflectance_percent": {"450 nm": 55, "550 nm": 56, "633 nm": 60, "650 nm": 61}, "permittivity_at_633_nm": {"ε1": -3.6, "ε2": 25}, "interband_ε2": {"0.5 eV": 42, "0.75 eV": 34, "1 eV": 36, "1.25 eV": 33, "1.5 eV": 31, "2 eV": 24, "3 eV": 22, "5 eV": 24}, "plasmonic_quality_−ε1/ε2_at_633_nm": 0.14, "colour_CIELAB": {"L*": 80, "a*": 2, "b*": 2, "C*": 2}, "sunlight_absorbed_by_an_opaque_piece_percent": 35, "daylight_through_a_10_nm_film_percent": 18, "absorption_of_a_small_sphere_in_water_um2_per_um3": {"400 to 700 nm": 11, "700 to 1350 nm": 3.9}, "mean_interband_ε2_from_800_to_2500_nm": 35}, "structure": {"cell": {"a": 6.383}, "sites": [["Nb", "4a", 0, 0, 0], ["W", "8c", 0.25, 0.25, 0.25], ["Mo", "4b", 0.5, 0.5, 0.5]], "relaxed_in": "r²SCAN", "starting_structure": "a calculated one from the Alexandria database"}, "ground_state": {"method": "r²SCAN", "program": "dft", "energy_above_hull_meV_per_atom": 40, "magnetic_order": "none"}, "notes_on_the_results": {"notes": ["The mean ε₁ first rises through zero at 2.29 eV, but with an ε₂ of 23 that is too damped to count as a plasmon. The lowest zero that is sharp, or has little loss, is the plasmon at 15.15 eV.", "Up to 8 eV, the mean ε₂ of the transitions between bands has a local peak of 26 at 5.2 eV. It is already over 1 at 0.3 eV, the lowest energy that is looked at, so no onset is given. A clear window, in which it stays under 1 just above the plasmon, is looked for only where the plasmon lies under 5 eV.", "The absorption of a small sphere of it in water has no strong, clear peak between 0.5 and 5 eV, but rises to 22 μm² per μm³ by 5 eV. The sphere's plasmon needs ε₁ near −3.5 and a small ε₂.", "The remaining notes are on the crystal's structure and ground state.", "Another structure of this formula, one from OQMD in space group F-43m, lies 38 meV per atom below the crystal."]}, "run_times": {"this_property": ["r²SCAN single point with independent-particle optics (4 atoms, 1,024 k-points, 69 bands, k·p interpolation between the k-points): 32 s on 4 vCPUs (Intel Xeon)."]}}